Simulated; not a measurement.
{"formula": "Ba3P3O10Cl", "space_group": "Pca2_1", "property": "relaxed structure and ground state", "method": {"name": "r²SCANh", "program": "dft", "in_general": "The crystal is relaxed with density functional theory in a plane-wave PAW code, using r²SCANh, a hybrid of r²SCAN with a tenth of exact exchange, with spin. DFT starts from a learned potential's guess (PET-MAD or PET-OMat) where that lies near the starting structure, and from the starting structure too where the guess goes far. A few collinear magnetic orders are tried wherever a moment survives, and the relaxation keeps the starting symmetry unless such an order lowers it. All this is at 0 K, for perfectly ordered crystals, without zero-point energy, spin–orbit coupling, a Hubbard U or long-range dispersion forces. Here r²SCAN relaxes each crystal first and searches its magnetic orders. r²SCANh then relaxes it again on a coarser k-mesh, and its energy is corrected to the usual mesh by the change that r²SCAN shows between the two. That leaves an error of about 2 meV per atom in an insulator, and up to 20 in a metal. Where both functionals give a crystal no moments and a gap of over 0.15 eV, and r²SCAN shows that the coarser mesh displaces its structure, that is corrected in the same way."}, "values": {"volume_Å3_per_atom": 16.63, "density_g_per_cm3": 4.11, "formation_energy_eV_per_atom": -2.975, "band_gap_eV": 6.89, "least_direct_gap_eV": 6.89, "magnetic_order": "none"}, "structure": {"cell": {"a": 14.243, "b": 5.6, "c": 14.173}, "sites": [["Ba", "4a", 0.0584, 0.0127, 0], ["Ba", "4a", 0.1838, 0.5015, 0.4264], ["Ba", "4a", 0.2025, 0.9981, 0.7126], ["P", "4a", 0.0327, 0.4996, 0.6535], ["P", "4a", 0.0834, 0.5129, 0.8604], ["P", "4a", 0.1788, 0.4905, 0.1306], ["O", "4a", 0.0085, 0.5153, 0.9357], ["O", "4a", 0.025, 0.5363, 0.7634], ["O", "4a", 0.0486, 0.2422, 0.631], ["O", "4a", 0.0686, 0.4111, 0.125], ["O", "4a", 0.0984, 0.6772, 0.6102], ["O", "4a", 0.1383, 0.2813, 0.8579], ["O", "4a", 0.1467, 0.7307, 0.8651], ["O", "4a", 0.1864, 0.7342, 0.0853], ["O", "4a", 0.2095, 0.4857, 0.232], ["O", "4a", 0.2216, 0.2907, 0.0721], ["Cl", "4a", 0.1201, 0.9981, 0.3599]], "relaxed_in": "r²SCANh", "starting_structure": "a measured one from the Crystallography Open Database", "before_relaxation": {"space_group": "Pca2_1", "cell": {"a": 14.277, "b": 5.597, "c": 14.159}, "sites": [["Ba", "4a", 0.0577, 0.0127, 0], ["Ba", "4a", 0.1829, 0.4991, 0.4269], ["Ba", "4a", 0.2027, 0.9973, 0.7132], ["P", "4a", 0.0349, 0.5034, 0.6515], ["P", "4a", 0.0852, 0.5137, 0.8594], ["P", "4a", 0.1774, 0.4913, 0.1316], ["O", "4a", 0.0082, 0.5182, 0.9326], ["O", "4a", 0.0298, 0.5447, 0.7604], ["O", "4a", 0.0508, 0.2467, 0.6299], ["O", "4a", 0.0676, 0.4099, 0.1254], ["O", "4a", 0.098, 0.6797, 0.605], ["O", "4a", 0.1385, 0.2804, 0.8571], ["O", "4a", 0.1481, 0.7301, 0.8671], ["O", "4a", 0.1841, 0.7352, 0.0879], ["O", "4a", 0.208, 0.4827, 0.2329], ["O", "4a", 0.2205, 0.2921, 0.0728], ["Cl", "4a", 0.1205, 0.9963, 0.3612]]}}, "measured": ["Measured at an unlisted temperature: a = 14.277 Å, b = 5.597 Å and c = 14.159 Å (Yu et al., Journal of the American Chemical Society, 2013; COD 4120694). The relaxed volume is 0.1% smaller. In the measured cell, the relaxed fractional coordinates put every atom within 0.10 Å of its measured place."], "notes_on_the_results": {"notes": ["Relaxed Ba₃P₃O₁₀Cl: space group Pca2_1, 68 atoms in the primitive cell, 16.63 Å³ per atom, 4.11 g/cm³", "Neighbours: Ba1 has 9 O at 2.69 to 3.23 Å and 1 Cl at 3.23 Å [1 more O at 3.81 Å]. Ba2 has 7 O at 2.73 to 3.19 Å and 2 Cl at 3.07 and 3.11 Å [2 more O at 3.77 Å]. Ba3 has 8 O at 2.74 to 3.14 Å and 1 Cl at 3.28 Å [1 more O at 3.69 Å]. P1, P2 and P3 have 4 O at 1.49 to 1.63 Å. O1, O5, O6, O9 and O10 have 1 P at 1.50 to 1.52 Å and 3 Ba at 2.73 to 3.23 Å. O2 has 2 P at 1.58 and 1.61 Å (143° apart). O3 has 1 P at 1.49 Å and 2 Ba at 2.79 and 2.83 Å. O4 has 2 P at 1.58 and 1.63 Å (141° apart) and 1 Ba at 2.85 Å. O7 has 1 P at 1.52 Å and 3 Ba (1 at 2.75, 1 at 2.78 and 1 at 2.87 Å). O8 has 1 P at 1.51 Å and 3 Ba (1 at 2.69, 1 at 2.82 and 1 at 3.19 Å). Cl has 4 Ba at 3.07 to 3.28 Å. The shortest Ba–P distance is 3.44 Å.", "Formation energy: −2.975 eV per atom, from bcc Ba (space group Im-3m), black P (space group Cmce; measured enthalpies usually start from red P or else from white P, which lies higher), O₂ molecules and Cl₂ molecules.", "Magnetism: no moments.", "r²SCAN had relaxed the crystal to 16.71 Å³ per atom.", "Band gap (r²SCANh): 6.89 eV, direct, at Γ. On this structure r²SCAN's gap is 6.05 eV, and direct."]}, "run_times": {"this_calculation": ["The learned potential PET-MAD, first guess at the structure, which DFT may not use (68 atoms): 23 s on 4 vCPUs (Intel Xeon).", "r²SCAN single point, 3 runs (68 atoms): from 42 s (8 k-points, spin-polarised) to 2.1 min (32 k-points) on 16 vCPUs, summing to 4.4 min.", "r²SCAN single point (68 atoms, 4 k-points): 38 s on 4 vCPUs (Intel Xeon).", "r²SCAN relaxation (68 atoms, 8 k-points, 6 steps): 92 s on 16 vCPUs (Intel Xeon).", "r²SCANh relaxation (68 atoms, 4 k-points, 7 steps): 95 s on 32 vCPUs (AMD EPYC).", "r²SCAN single point with band energies, 2 runs (68 atoms, 8 k-points): 59 s (bands at 19 k-points) and 76 s (bands at 4 k-points) on 16 vCPUs (Intel Xeon).", "r²SCANh single point (68 atoms, 4 k-points): 35 s on 32 vCPUs (AMD EPYC).", "Together these used 3.4 vCPU-hours."]}}